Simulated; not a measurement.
{"formula": "LiInP2O7", "space_group": "P2_1", "property": "large polarons", "method": {"name": "r²SCAN, by Fröhlich's model and Feynman's solution of it, from the band masses, the Born charges and the vibrations at Γ", "program": "dft", "known_error": "In our tests on six simple semiconductors and halides, the electrons' coupling lay within 20% of the value that follows from measurements in five (listed by Devreese, arXiv:cond-mat/0004497) and was half of it in CuCl (whose measured phonon we took from memory), and holes, edges of d or f bands and compounds of Pb, Bi or Po weren't tested."}, "notes": ["Spin–orbit coupling is left out. Where an edge is made of the levels of In, other than s levels, it can change that carrier's mass severalfold, and the other values change with the mass.", "Masses are in electron masses, at the polar phonons' energy from each band edge, and α is the Fröhlich coupling. The model leaves out short-range forces, which can trap a carrier whatever its α.", "Here k is in the reciprocal vectors of the cell that is given.", "The remaining notes are on the crystal's structure and ground state.", "The gap in r²SCAN is typically 20 to 30% too narrow, by our tests."], "structure": {"cell": {"a": 4.915, "b": 8.461, "c": 7.098, "beta": 109.65}, "sites": [["Li", "2a", 0.1883, 0, 0.1676], ["In", "2a", 0.2165, 0.3579, 0.2326], ["P", "2a", 0.2012, 0.0706, 0.5776], ["P", "2a", 0.4039, 0.6771, 0.0314], ["O", "2a", 0.0682, 0.5444, 0.3697], ["O", "2a", 0.1377, 0.1524, 0.3766], ["O", "2a", 0.2101, 0.8226, 0.9934], ["O", "2a", 0.2336, 0.5234, 0.0047], ["O", "2a", 0.3658, 0.9183, 0.5802], ["O", "2a", 0.3915, 0.1751, 0.0885], ["O", "2a", 0.4051, 0.1939, 0.7365]], "relaxed_in": "r²SCAN", "starting_structure": "a calculated one from the Materials Project"}, "values": {"electron_frohlich_coupling": 2.45, "electron_polaron_binding_meV": 173, "electron_polaron_mass_m_e": 0.91, "hole_frohlich_coupling": null, "hole_polaron_binding_meV": null, "hole_polaron_mass_m_e": null, "mean_longitudinal_polar_phonon_meV": 68}, "ground_state": {"method": "r²SCAN", "program": "dft", "energy_above_hull_meV_per_atom": 0, "magnetic_order": "none"}, "notes_on_the_results": {"notes": ["ε∞ is 2.60 and ε₀ is 6.10, and 1/ε∞ − 1/ε₀, as a mean over directions, is 0.221. The longitudinal polar modes that screen most lie between 23 and 152 meV. One mean stands for them only roughly.", "Electrons, at Γ: the conductivity mass is 0.56, and α uses ⟨√m⟩² = 0.55. Summed over the polar modes, α is 2.45, and with a mean phonon of 68 meV the length √(ħ/2mω) is 10.1 Å. The polaron is bound by 173 meV, and its mass is 0.91.", "Holes, at a point near k = (0, 0.23, 0.5): the conductivity mass is 11, and α uses ⟨√m⟩² = 9.7. Summed over the polar modes, α is 10.28, and with a mean phonon of 68 meV the length √(ħ/2mω) is 2.4 Å. The polaron is bound by 958 meV, and its mass is 2300. With the band's anisotropy, the coupling adds to the polaron's mass, to first order, as α = 13.18 would in a round band. By direction and band, the masses run from about 4.4 to 51 or more, so one mass stands for them only roughly. The polaron's binding and mass are unsure, since so strongly coupled a carrier may well trap itself and hop, which a large polaron's model doesn't describe. None of these numbers for the holes counts as a value, since in some directions their band turns back short of the energy at which its mass is fitted, so that the fitted masses jump from one direction to the next, and since in r²SCAN another valley at the zone-boundary point k = (0.5, 0, 0), or a flat stretch of the band, lies within 0.05 eV of their edge, and the model leaves that out.", "Each band within 0.12 eV of an edge is calculated out to 0.4 Å⁻¹ from it, and interpolated smoothly between the calculated directions. The conductivity mass is from the carriers' mean squared speed in those bands, by Boltzmann's weights. Their kT is set to two fifths of the phonons' energy, so that a parabolic band's current would be carried at that energy.", "For the coupling and the range of masses, a band is taken as a parabola in each direction, which understates α and the polaron's mass where it flattens further out. Where it doesn't reach the phonons' energy, the parabola is fitted where it comes nearest to that, and is rough. In the coupling, a split-off band counts by its Boltzmann factor at 300 K, or is left out if it's over 0.04 eV away and flat in some direction. A polaron's mass is the conductivity mass times the factor that Feynman's whole solution gives for the ellipsoid that best fits its band."]}, "run_times": {"this_property": ["r²SCAN DFPT Γ-point phonons, permittivity and Born charges with their ground state (22 atoms, 40 k-points, further k-points of its own for the field's response): 58 s on 16 vCPUs (AMD EPYC).", "r²SCAN single point with band energies, 2 runs (22 atoms, 40 k-points): 24 s (bands at 105 k-points) and 25 s (bands at 196 k-points) on 16 vCPUs (AMD EPYC).", "r²SCAN single point with band energies, 2 runs (22 atoms, 40 k-points, bands at 5 k-points): 18 to 20 s each on 4 vCPUs (AMD EPYC).", "Together these used 31 vCPU-minutes."]}}